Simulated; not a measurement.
{"formula": "HgCl", "space_group": "I4/mmm", "property": "the optical frequencies, with the atoms that move in each", "method": {"name": "lattice dynamics at Γ, starting from the crystal as relaxed in rVV10", "program": "VASP 6.6.1", "run_in": "rVV10", "as_run": ["VASP calculated the vibrations at Γ from displacements in rVV10, for the relaxed crystal."], "in_general": "The harmonic frequencies at the zone centre of the primitive cell are calculated in the ground state's own method and magnetic order, for a metal or an insulator. They leave out the longitudinal shift, anharmonicity and the rest of the zone, so they can't show that a crystal is stable. Against 15 or more crystals' measurements, r²SCAN's and HSE06's highest frequency was typically 2 or 3% off, more if soft. Our DFT code gives the force constants, or VASP the forces on displaced atoms, from which our own scripts take them. The scripts impose the crystal's symmetry and the acoustic sum rule, and find the modes."}, "notes": ["VASP calculated the vibrations at Γ from displacements in rVV10, for the relaxed crystal."], "values": {"lowest_optical_vibration_at_Γ_in_cm⁻¹": 39, "highest_vibration_at_Γ_without_the_longitudinal_shift_in_cm⁻¹": 244}, "structure": {"cell": {"a": 4.462, "c": 11.172}, "sites": [["Hg", "4e", 0, 0, 0.1171], ["Cl", "4e", 0, 0, 0.3419]], "relaxed_in": "rVV10", "starting_structure": "a measured one from the Crystallography Open Database"}, "notes_on_the_results": {"notes": ["Optical vibrations at Γ in cm⁻¹, each with the element that has the largest share of its kinetic energy: 39 (×2, 100% Hg), 79 (×2, 85% Cl), 135 (×2, 100% Cl), 147 (69% Hg), 200 (85% Cl), 244 (69% Cl). In a polar crystal these are the transverse frequencies.", "Each element's frequency in cm⁻¹, if one of its atoms moved in every primitive cell, all in step, with the other atoms held, as a root mean square over sites and directions: Hg 86 and Cl 146. The root mean square of all the frequencies at Γ, with the three acoustic ones as zero, is 120 cm⁻¹."]}, "run_times": {"this_calculation": ["VASP, rVV10 forces in one displaced cell for Γ phonons, 6 runs (4 atoms, 147 k-points): 29 to 68 s each on 16 vCPUs, summing to 4.6 min."]}}